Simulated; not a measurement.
{"formula": "Ba2Ru3O10", "space_group": "C2/m", "property": "infrared spectrum", "method": {"name": "PBEsol+U (U = 3.5 eV on Ru), from the harmonic vibrations at Γ and the Born charges", "program": "dft", "known_error": "In our tests of r²SCAN on 200 measured infrared and Raman lines of 41 crystals, half of the frequencies were within 1.6% and nine in ten within 7%, soft ones worst, but no intensity was compared with a measurement; none of those tests was on a magnet or was in PBEsol+U."}, "notes": ["By symmetry, the optical modes are 12Ag + 9Bg, seen in Raman spectra alone; and 8Au + 13Bu, seen in infrared spectra alone.", "Only a few kinds of bond are examined in naming a mode's motion, so it may also stretch others.", "The lines are at their harmonic, transverse frequencies, and a negative one is imaginary. Stability away from Γ wasn't calculated. Intensities are areas, averaged over directions and for a mole of the formula as it's written. A relative one has the largest as 100, and is null where symmetry forbids the line. Brackets give the direction of the field that is absorbed. Only the main shares of the kinetic energy are given.", "The remaining notes are on the crystal's structure and ground state.", "r²SCAN can choose the wrong magnetic order, or give one to a crystal that really has none."], "caution": "The crystal's structure or ground state is in some doubt; see the notes after the results.", "structure": {"cell": {"a": 11.756, "b": 5.762, "c": 6.516, "beta": 104.77}, "sites": [["Ba", "4i", 0.3274, 0, 0.8476], ["Ru", "2a", 0, 0, 0], ["Ru", "4h", 0, 0.2362, 0.5], ["O", "4i", 0.1232, 0, 0.5428], ["O", "4i", 0.1584, 0, 0.088], ["O", "4i", 0.3939, 0, 0.4663], ["O", "8j", 0.0106, 0.2492, 0.8026]], "relaxed_in": "r²SCAN", "starting_structure": "a calculated one from the Open Quantum Materials Database"}, "values": {"infrared_active_lines": 21, "strongest_line_cm-1": null, "as_calculated_for_the_unstable_structure": {"strongest_line_cm-1": 369, "its_intensity_km_per_mol": 8398, "total_intensity_km_per_mol": 22777, "highest_polar_longitudinal_frequency_cm-1": 760, "lines": [{"frequency_cm-1": -52, "symmetry": "Bu (⊥ b)", "relative_intensity": 18, "raman_active": false, "kinetic_energy": "O 43%, Ru 38%, Ba 19%"}, {"frequency_cm-1": -45, "symmetry": "Au (∥ b)", "relative_intensity": 10, "raman_active": false, "kinetic_energy": "O 65%, Ba 22%"}, {"frequency_cm-1": 61, "symmetry": "Bg", "relative_intensity": null, "raman_active": true, "kinetic_energy": "Ba 74%, O 18%"}, {"frequency_cm-1": 82, "symmetry": "Ag", "relative_intensity": null, "raman_active": true, "kinetic_energy": "Ba 98%"}, {"frequency_cm-1": 109, "symmetry": "Bu (⊥ b)", "relative_intensity": 13, "raman_active": false, "kinetic_energy": "Ba 48%, O 41%"}, {"frequency_cm-1": 111, "symmetry": "Au (∥ b)", "relative_intensity": 2, "raman_active": false, "kinetic_energy": "O 35%, Ru 34%, Ba 31%"}, {"frequency_cm-1": 116, "symmetry": "Ag", "relative_intensity": null, "raman_active": true, "kinetic_energy": "Ba 76%, O 21%"}, {"frequency_cm-1": 127, "symmetry": "Bg", "relative_intensity": null, "raman_active": true, "kinetic_energy": "Ru 53%, O 25%, Ba 22%"}, {"frequency_cm-1": 131, "symmetry": "Bu (⊥ b)", "relative_intensity": 7, "raman_active": false, "kinetic_energy": "Ba 45%, Ru 30%, O 25%"}, {"frequency_cm-1": 151, "symmetry": "Ag", "relative_intensity": null, "raman_active": true, "kinetic_energy": "O 80%, Ba 18%"}, {"frequency_cm-1": 156, "symmetry": "Bu (⊥ b)", "relative_intensity": 0, "raman_active": false, "kinetic_energy": "Ru 63%, O 26%"}, {"frequency_cm-1": 170, "symmetry": "Au (∥ b)", "relative_intensity": 2, "raman_active": false, "kinetic_energy": "Ru 72%, O 18%"}, {"frequency_cm-1": 173, "symmetry": "Bg", "relative_intensity": null, "raman_active": true, "kinetic_energy": "O 50%, Ru 49%"}, {"frequency_cm-1": 182, "symmetry": "Ag", "relative_intensity": null, "raman_active": true, "kinetic_energy": "Ru 54%, O 39%"}, {"frequency_cm-1": 202, "symmetry": "Bg", "relative_intensity": null, "raman_active": true, "kinetic_energy": "Ru 67%, O 31%"}, {"frequency_cm-1": 232, "symmetry": "Bu (⊥ b)", "relative_intensity": 6, "raman_active": false, "kinetic_energy": "O 55%, Ru 43%"}, {"frequency_cm-1": 278, "symmetry": "Bu (⊥ b)", "relative_intensity": 0, "raman_active": false, "kinetic_energy": "O 90%"}, {"frequency_cm-1": 278, "symmetry": "Ag", "relative_intensity": null, "raman_active": true, "kinetic_energy": "O 99%"}, {"frequency_cm-1": 308, "symmetry": "Ag", "relative_intensity": null, "raman_active": true, "kinetic_energy": "O 100%"}, {"frequency_cm-1": 314, "symmetry": "Au (∥ b)", "relative_intensity": 0, "raman_active": false, "kinetic_energy": "O 98%"}, {"frequency_cm-1": 366, "symmetry": "Bu (⊥ b)", "relative_intensity": 5, "raman_active": false, "kinetic_energy": "O 52%, Ru 48%"}, {"frequency_cm-1": 369, "symmetry": "Au (∥ b)", "relative_intensity": 100, "raman_active": false, "kinetic_energy": "O 80%, Ru 20%", "motion": "stretches Ru–O"}, {"frequency_cm-1": 377, "symmetry": "Bg", "relative_intensity": null, "raman_active": true, "kinetic_energy": "O 96%", "motion": "stretches Ru–O"}, {"frequency_cm-1": 379, "symmetry": "Bg", "relative_intensity": null, "raman_active": true, "kinetic_energy": "O 85%, Ru 15%"}, {"frequency_cm-1": 390, "symmetry": "Bu (⊥ b)", "relative_intensity": 1, "raman_active": false, "kinetic_energy": "O 86%"}, {"frequency_cm-1": 395, "symmetry": "Ag", "relative_intensity": null, "raman_active": true, "kinetic_energy": "O 99%"}, {"frequency_cm-1": 447, "symmetry": "Bg", "relative_intensity": null, "raman_active": true, "kinetic_energy": "O 100%", "motion": "stretches Ru–O"}, {"frequency_cm-1": 459, "symmetry": "Ag", "relative_intensity": null, "raman_active": true, "kinetic_energy": "O 98%"}, {"frequency_cm-1": 472, "symmetry": "Bu (⊥ b)", "relative_intensity": 8, "raman_active": false, "kinetic_energy": "O 94%"}, {"frequency_cm-1": 490, "symmetry": "Bu (⊥ b)", "relative_intensity": 1, "raman_active": false, "kinetic_energy": "O 97%", "motion": "stretches Ru–O"}, {"frequency_cm-1": 493, "symmetry": "Au (∥ b)", "relative_intensity": 3, "raman_active": false, "kinetic_energy": "O 84%, Ru 16%"}, {"frequency_cm-1": 523, "symmetry": "Bg", "relative_intensity": null, "raman_active": true, "kinetic_energy": "O 100%", "motion": "stretches Ru–O"}, {"frequency_cm-1": 547, "symmetry": "Ag", "relative_intensity": null, "raman_active": true, "kinetic_energy": "O 88%", "motion": "stretches Ru–O"}, {"frequency_cm-1": 557, "symmetry": "Bu (⊥ b)", "relative_intensity": 12, "raman_active": false, "kinetic_energy": "O 76%, Ru 24%", "motion": "stretches Ru–O"}, {"frequency_cm-1": 560, "symmetry": "Ag", "relative_intensity": null, "raman_active": true, "kinetic_energy": "O 74%, Ru 26%", "motion": "stretches Ru–O"}, {"frequency_cm-1": 571, "symmetry": "Au (∥ b)", "relative_intensity": 5, "raman_active": false, "kinetic_energy": "O 99%", "motion": "stretches Ru–O"}, {"frequency_cm-1": 574, "symmetry": "Bu (⊥ b)", "relative_intensity": 61, "raman_active": false, "kinetic_energy": "O 95%", "motion": "stretches Ru–O"}, {"frequency_cm-1": 607, "symmetry": "Bg", "relative_intensity": null, "raman_active": true, "kinetic_energy": "O 96%", "motion": "stretches Ru–O"}, {"frequency_cm-1": 663, "symmetry": "Au (∥ b)", "relative_intensity": 1, "raman_active": false, "kinetic_energy": "O 99%", "motion": "stretches Ru–O"}, {"frequency_cm-1": 678, "symmetry": "Ag", "relative_intensity": null, "raman_active": true, "kinetic_energy": "O 100%", "motion": "stretches Ru–O"}, {"frequency_cm-1": 715, "symmetry": "Bu (⊥ b)", "relative_intensity": 14, "raman_active": false, "kinetic_energy": "O 79%, Ru 21%", "motion": "stretches Ru–O"}, {"frequency_cm-1": 742, "symmetry": "Ag", "relative_intensity": null, "raman_active": true, "kinetic_energy": "O 100%", "motion": "stretches Ru–O"}]}}, "ground_state": {"method": "r²SCAN", "program": "dft", "energy_above_hull_meV_per_atom": 61, "magnetic_order": "antiferromagnetic"}, "notes_on_the_results": {"notes": ["In r²SCAN the gap is under 0.3 eV, so the crystal was relaxed again in PBEsol+U, with a U of 3.5 eV on Ru. These results are for that crystal, and the structure that is given is the one from which it began. The new cell is 1.0% smaller, and its gap on the k-mesh is 0.65 eV.", "No line or strength counts as a value, since the structure is unstable.", "The Born charges, as means over directions and each element's atoms, are 2.91 for Ba, 6.81 for Ru and −2.63 for O. A line's dipole needn't follow from the mean Born charges, since their principal values run from 2.49 to 3.57 for Ba, from 2.22 to 10.24 for Ru and from −5.46 to −0.90 for O.", "An imaginary frequency means that in PBEsol+U the crystal would distort along that vibration. Moving the atoms along the vibration at 52i cm⁻¹ would lower the space group to Cm.", "The remaining notes are on the crystal's structure and ground state.", "Another structure of this formula, one built by analogy with a form of Ba₂Os₃O₁₀, in space group C2/m too but with its atoms arranged differently, lies 36 meV per atom below the crystal.", "Against the structure on which the magnetic orders were first compared, the lowest one's relaxation strains the crystal by up to 3.4% and shifts atoms by up to 0.10 Å.", "Without a U, the gap in r²SCAN of a compound with moments on an open d shell can be several times too narrow.", "The ground state leaves out spin–orbit coupling, which is strong on Ru, and can change or remove the moments, and with them the order and any gap."]}, "run_times": {"this_property": ["PBEsol+U single point, 6 runs (30 atoms, 24 k-points, spin-polarised): 32 s to 2.9 min each on 4 vCPUs (Intel Xeon), summing to 9.8 min.", "PBEsol+U single point, 2 runs (30 atoms, 120 k-points, spin-polarised): 50 to 56 s each on 16 vCPUs (Intel Xeon).", "PBEsol+U search for the lowest filling of the orbitals (30 atoms, 9 k-points, spin-polarised, light settings): 5.6 min on 4 vCPUs (Intel Xeon).", "PBEsol+U relaxation (30 atoms, 50 k-points, spin-polarised, 9 steps): 2.7 min on 16 vCPUs (Intel Xeon).", "PBEsol+U single point with band energies, 3 runs (30 atoms, 120 k-points, spin-polarised): from 32 s (bands at 104 k-points) to 52 s (bands at 55 k-points) on 16 vCPUs, summing to 2.0 min.", "PBEsol+U DFPT Γ-point phonons, permittivity and Born charges with their ground state (30 atoms, 120 k-points, further k-points of its own for the field's response, spin-polarised): 35 min on 16 vCPUs (Intel Xeon).", "Together these used 12 vCPU-hours."]}}